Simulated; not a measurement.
{"property": "formation energy and charge levels of a defect in a 2D semiconductor or insulator", "host": "monolayer ZrSe₂ (1T)", "formula": "ZrSe2", "defect": "Ta on a site of Zr beside a vacancy on a site of Se", "symbol": "Ta_Zr–v_Se", "series": ["Atoms on a site of Zr, beside a vacancy on a site of Se, in monolayer ZrSe₂, with what is put in changing", "Monolayers with Ta on the site of a cation beside a vacancy on the site of an anion, with the host changing"], "method": "Plane-wave PAW DFT in our DFT code, on a free-standing monolayer that repeats only in its plane, with no symmetry and no vibrations. r²SCAN+rVV10 made 60 rough relaxations in a cell of 36 sites at one k-point, from different sites, remade bonds, random moves and net spins, and from the lowest neutral shapes among 120 relaxations in a learned potential. The search had no starts from the learned potential PET-MAD. In 3,051 other cases its starts gave a neutral form over 0.1 eV (4% of a typical gap) below the other first starts' in 1.0%, and such a form of another defect in 2.4%. That test covered only neutral states. r²SCAN+rVV10 relaxed the lowest few at each charge in the main cell of 108 sites at Γ, and HSE06, which has no dispersion here, relaxed the lowest few of those, and each charge's shape at the next. r²SCAN+rVV10 also tried HSE06's lowest. rev-vdW-DF2 relaxed only r²SCAN+rVV10's lowest, or failing that HSE06's. Each of these three functionals has its own lattice, which is held. Forces were brought under 0.025 eV/Å. The charges from −2 to +2 were tried. The screened hybrid is a single point on HSE06's structure. It is r²SCAN with a share of exact exchange that follows the sheet's calculated screening, from 7% at short range to 100% at long range. Spin–orbit coupling is only in the values that name it, which are single points with any moment along the normal. Each listed charge's lowest state in the main cell was tested by our DFT code's search for lower electronic states. A charged cell is corrected to a lone defect by our own form of the dielectric-slab correction (after Komsa and others, Phys. Rev. X 4, 031044), with r²SCAN+rVV10's static polarisabilities and the far atoms' potentials.", "lab_check_and_known_error": "This kind missed its lab check for levels, sites and ionisation energies, and passed it for the type of doping. The levels were measured by tunnelling in Mo and W dichalcogenides on substrates, while these sheets are free, and are themselves uncertain by 0.1 to 0.35 eV. With spin–orbit shifts added, HSE06's one-electron levels missed 21 measured depths by 0.30 eV on average (14% of the gap, against a mark of 10%), mostly by being shallower, and ordered 87% of clearly different pairs rightly. Its charge transition levels missed 12 by 0.29 eV (15%), the screened hybrid's by 0.27 (14%), and both ordered only 55% rightly. HSE06 had the measured type of doping in 24 of 26 cases, and the site, shape or spin in 10 of 14, some of them measured on thicker crystals, and two hosts' ionisation energies missed by 3% on average. Before doubtful measurements were set aside those were 25 of 29, 10 of 15 and, for three hosts, 6%. No formation energy was checked against a measurement. In r²SCAN+rVV10, and mostly in Mo and W dichalcogenides, a cell about twice as large moved formation energies and levels by 0.02 eV on average (under 1% of the mean energy or gap), though a shallow carrier's can move by 0.2. In that functional VASP repeated 49 formation energies to 0.02 eV on average (0.7% of their mean size), and 99 levels to under 0.01 eV (0.3% of the gap). In 59 cases from across this kind, a search with three times the starts found an HSE06 state that was over 0.1 eV lower (4% of a typical gap) at 10 of 195 charges, by up to 0.85 eV, though at none in a Mo or W dichalcogenide.", "definitions": "A defect counts as named while its guests stay near their sites and no other atom leaves its own by most of a bond. Other defects of the same atoms, such as swaps, weren't searched in full. Charge transition levels are thermodynamic, between the lowest shapes and spins found at each charge, and include the weakly screened energy of charging a sheet in vacuum. Of the band gaps, only the screened hybrid's and G₀W₀'s have that energy too, so a level just beyond another method's edge (a negative depth) can be inside a free sheet's gap. The screened hybrid's depths can be a few tenths of an eV too large, as its gap is mostly wider than G₀W₀'s and lacks spin–orbit coupling. A substrate or a dielectric would narrow the gap, and make donors and acceptors shallower. A carrier spreads over the cell if its mean weight on the outer half of the atoms is over 60% of that on all. A charge that is only such a carrier isn't counted, and a method that doesn't hold a charge has no value for its levels. A defect that is positive at mid-gap acts as a donor, and one that is negative as an acceptor, while a neutral one may still be a deep trap. There two charges are given where a level lies within 0.1 eV, and a neutral defect's spread carrier counts as given up. The screening length is 2π times the in-plane polarisability. One-electron levels are Kohn–Sham eigenvalues above that method's valence band, aligned by the far atoms with no charge correction. They're among the ten bands on either side of the last filled one, less those that spread over the cell. Without spin or spin–orbit coupling each holds two electrons. HSE06's solid reservoirs have r²SCAN+rVV10's cells, which are scaled to its own minimum unless they hold layers, chains or molecules. In a limit that is rich in one of the host's elements, the monolayer sets the other's, and no further compound is considered. A method in which the monolayer is unstable against its elements has no such limits. Heights count from the bent sheet, and nearest atoms are in Å from the defect's middle, with z along the normal. Moments are Hirshfeld's. A small v is a vacancy.", "notes": ["At the charge -1, HSE06 didn't hold a further electron at the defect.", "At the charge -2, r²SCAN+rVV10 didn't hold a further electron at the defect.", "The charge +3 wasn't tried, and may be stable too."], "host_values": {"lattice_constants_Å": {"HSE06": [3.792], "r²SCAN+rVV10": [3.793], "rev-vdW-DF2": [3.777]}, "bonds_in_HSE06_Å": {"Zr–Se": [2.69]}, "band_gap_eV": {"HSE06": 1.21, "screened hybrid": 1.82, "r²SCAN+rVV10": 0.84, "rev-vdW-DF2": 0.46, "r²SCAN+rVV10 with spin–orbit coupling": 0.69, "G₀W₀ from r²SCAN, on HSE06's structure": 1.74}, "valence_band_from_the_vacuum_eV": {"HSE06": -6.18, "screened hybrid": -6.5, "r²SCAN+rVV10": -5.99, "rev-vdW-DF2": -5.76, "r²SCAN+rVV10 with spin–orbit coupling": -5.83}, "static_screening_length_in_r²SCAN+rVV10_Å": 169.1, "carriers_trapped_by_the_perfect_sheet": {"about": "In the same cells and methods, the sheet with no defect was searched for a pair of holes or of electrons that traps itself, from joined atoms and broken bonds, and in HSE06 for a single carrier, from a few distortions. A positive depth means that they are lower trapped than in the band, and a negative one that the state is metastable. No barrier to trapping was calculated, and none of this was checked against a measurement.", "states": [{"carriers": "two holes", "structure_in_HSE06": "Of the host's atoms, these have drawn together: Se–Se from 3.79 to 2.39 Å. Of the host's atoms, these have drawn apart: Se–Zr from 2.69 to 3.69 Å (×2). The sheet bends by 0.3 Å across the cell.", "transition": "(+2/0)", "above_the_valence_band_eV": {"HSE06": -0.48, "screened hybrid": -0.25, "r²SCAN+rVV10": -0.73}}]}, "formation_energy_eV_per_formula_unit": {"HSE06": -4.71, "r²SCAN+rVV10": -4.49, "rev-vdW-DF2": -3.9}}, "formation_energy_when_neutral_eV": {"caution": "Some of these results are doubtful; see the notes after them.", "from bcc Ta, hcp Zr and solid Se (P3_121)": {"HSE06": 5.01, "r²SCAN+rVV10": 5.07, "rev-vdW-DF2": 4.11}, "on the two limits": "They are lower bounds, since a guest's own compounds with the host's elements may form first, which can raise them by several eV.", "Zr-rich, with Ta from bcc Ta": {"HSE06": 2.66, "r²SCAN+rVV10": 2.82, "rev-vdW-DF2": 2.16}, "Se-rich, with Ta from bcc Ta": {"HSE06": 0.31, "r²SCAN+rVV10": 0.58, "rev-vdW-DF2": 0.21}, "notes_on_the_results": {"caution": ["The defect overlaps its images, so this value depends on the cell's size. In r²SCAN+rVV10 it moves by +0.33 eV from Γ to the zone's boundary. In r²SCAN+rVV10 and rev-vdW-DF2 a carrier spreads over the cell, unlike in HSE06."]}}, "energy_to_part_it_into_its_two_neutral_defects_eV": {"HSE06": 0.24, "r²SCAN+rVV10": 0.11, "rev-vdW-DF2": 0.12}, "charge_with_the_Fermi_level_at_mid_gap": {"HSE06": "+2 or +1", "screened hybrid": "+2 or +1", "r²SCAN+rVV10": "+2 or +1", "rev-vdW-DF2": "+1"}, "charges_stable_within_the_gap": {"HSE06": [2, 1, 0], "screened hybrid": [2, 1, 0]}, "charge_transition_levels": [{"transition": "(+2/+1)", "caution": "Some of these results are doubtful; see the notes after them.", "from_the_vacuum_eV": {"HSE06": -5.5, "screened hybrid": -5.53, "r²SCAN+rVV10": -5.57, "rev-vdW-DF2": -5.7, "r²SCAN+rVV10 with spin–orbit coupling": -5.56}, "above_the_valence_band_eV": {"HSE06": 0.68, "screened hybrid": 0.97, "r²SCAN+rVV10": 0.42, "rev-vdW-DF2": 0.06, "r²SCAN+rVV10 with spin–orbit coupling": 0.27}, "below_the_conduction_band_eV": {"HSE06": 0.53, "screened hybrid": 0.85, "r²SCAN+rVV10": 0.42, "rev-vdW-DF2": 0.4, "r²SCAN+rVV10 with spin–orbit coupling": 0.42}, "notes_on_the_results": {"caution": ["In r²SCAN+rVV10, rev-vdW-DF2 and r²SCAN+rVV10 with spin–orbit coupling a carrier spreads over the cell, unlike in HSE06."]}}, {"transition": "(+1/0)", "caution": "Some of these results are doubtful; see the notes after them.", "from_the_vacuum_eV": {"HSE06": -5.23, "screened hybrid": -5.26, "r²SCAN+rVV10": -5.32, "rev-vdW-DF2": -5.46, "r²SCAN+rVV10 with spin–orbit coupling": -5.31}, "above_the_valence_band_eV": {"HSE06": 0.95, "screened hybrid": 1.24, "r²SCAN+rVV10": 0.67, "rev-vdW-DF2": 0.31, "r²SCAN+rVV10 with spin–orbit coupling": 0.52}, "below_the_conduction_band_eV": {"HSE06": 0.26, "screened hybrid": 0.59, "r²SCAN+rVV10": 0.17, "rev-vdW-DF2": 0.15, "r²SCAN+rVV10 with spin–orbit coupling": 0.17}, "notes_on_the_results": {"caution": ["In r²SCAN+rVV10, rev-vdW-DF2 and r²SCAN+rVV10 with spin–orbit coupling a carrier spreads over the cell, unlike in HSE06."]}}], "agreement_of_the_methods": "HSE06, r²SCAN+rVV10 and rev-vdW-DF2 agree on the sign of the formation energy from the elements, and span 0.96 eV, or 19% of the largest. HSE06, screened hybrid, r²SCAN+rVV10 and rev-vdW-DF2 agree on its charge at mid-gap, though a level lies close to there. From the vacuum, the 4 functionals' (+2/+1) levels span 0.20 eV, or 17% of HSE06's gap. From the vacuum, the 4 functionals' (+1/0) levels span 0.23 eV, or 19% of HSE06's gap.", "states": [{"charge": 2, "method": "HSE06", "net_spin_μB": 1, "structure": "One Ta lies 0.25 Å along the normal and 0.46 Å sideways from a site of Zr, with 5 Se at 2.41, 2.52, 2.54, 2.56 and 2.60 Å and 4 Zr at 3.42, 3.60, 3.83 and 3.87 Å. A site of Se is empty, and around it Zr–Zr is 4.34 Å, against 3.79 Å in the perfect sheet. The two sites are 2.69 Å apart. The sheet bends by 0.2 Å across the cell.", "largest_moments_μB": ["Ta 0.30", "Zr 0.30", "Zr 0.09", "Se 0.05"], "Bader_charges_e": ["Ta +1.84"], "one_electron_levels_in_the_gap_eV": {"HSE06": ["0.68: up, filled, 43% on Zr, 37% on Se, 20% on Ta"], "r²SCAN+rVV10 with spin–orbit coupling": []}, "charge_correction_eV": 1.64, "nearest_atoms": ["Ta 0.02 -1.33 -0.36", "Se -0.03 -3.26 -1.81", "Se -1.74 -1.88 1.35", "Se 1.75 -1.89 1.40", "Se 1.72 0.19 -1.54", "Se -1.73 0.17 -1.58", "Zr 2.16 2.58 -0.39", "Zr -2.18 2.58 -0.43", "Zr 1.88 -4.17 -0.05", "Zr -1.98 -4.29 0.01", "Se -3.70 1.35 1.35", "Se 3.66 1.37 1.39", "Se -1.91 4.49 1.33", "Se 1.86 4.50 1.36", "Zr -3.82 -0.88 -0.19", "Zr 3.81 -0.90 -0.11", "Se 0.00 3.44 -1.69"], "next_states_found": [{"higher_by_eV": {"HSE06": 0.07}, "net_spin_μB": 1, "structure": "One Ta lies 0.29 Å along the normal and 0.45 Å sideways from a site of Zr, with 5 Se at 2.38, 2.52 (×2) and 2.56 (×2) Å and 4 Zr at 3.59 (×2) and 3.87 (×2) Å. A site of Se is empty, and around it Zr–Zr is 4.35 Å, against 3.79 Å in the perfect sheet. The two sites are 2.69 Å apart. The sheet bends by 0.2 Å across the cell."}]}, {"charge": 1, "method": "HSE06", "net_spin_μB": 2, "structure": "One Ta lies 0.18 Å along the normal and 0.51 Å sideways from a site of Zr, with 5 Se at 2.46, 2.54 (×2) and 2.61 (×2) Å and 4 Zr at 3.38 (×2) and 3.82 (×2) Å. A site of Se is empty, and around it Zr–Zr is 4.34 Å, against 3.79 Å in the perfect sheet. The two sites are 2.69 Å apart. The sheet bends by 0.2 Å across the cell.", "largest_moments_μB": ["Ta 0.63", "Zr 0.32", "Zr 0.32", "Se 0.10", "Zr 0.08", "Zr 0.08"], "Bader_charges_e": ["Ta +1.74"], "one_electron_levels_in_the_gap_eV": {"HSE06": ["0.61: up, filled, 43% on Zr, 37% on Se, 20% on Ta", "0.68: up, filled, 40% on Zr, 37% on Se, 22% on Ta"], "r²SCAN+rVV10 with spin–orbit coupling": []}, "charge_correction_eV": 0.43, "nearest_atoms": ["Ta 0.00 -1.35 -0.28", "Se 0.00 -3.26 -1.82", "Se 1.72 0.19 -1.51", "Se -1.71 0.18 -1.53", "Se 1.78 -1.90 1.44", "Se -1.79 -1.89 1.44", "Zr 2.17 2.59 -0.38", "Zr -2.17 2.59 -0.40", "Zr -1.88 -4.15 -0.06", "Zr 1.88 -4.15 -0.06", "Se 1.88 4.51 1.37", "Se -1.89 4.51 1.35", "Se 3.69 1.39 1.40", "Se -3.69 1.39 1.38", "Zr -3.79 -0.88 -0.12", "Zr 3.79 -0.88 -0.10", "Se 0.01 3.46 -1.67"]}, {"charge": 0, "method": "HSE06", "net_spin_μB": 3, "structure": "One Ta lies 0.20 Å along the normal and 0.52 Å sideways from a site of Zr, with 5 Se at 2.46, 2.57 (×2) and 2.63 (×2) Å and 4 Zr at 3.34 (×2) and 3.71 (×2) Å. A site of Se is empty, and around it Zr–Zr is 4.33 Å, against 3.79 Å in the perfect sheet. The two sites are 2.69 Å apart. The sheet bends by 0.2 Å across the cell.", "largest_moments_μB": ["Ta 0.92", "Zr 0.37", "Zr 0.37", "Zr 0.13", "Zr 0.13", "Se 0.11", "Zr 0.07"], "Bader_charges_e": ["Ta +1.64"], "one_electron_levels_in_the_gap_eV": {"HSE06": ["0.58: up, filled, 44% on Zr, 36% on Se, 20% on Ta", "0.67: up, filled, 41% on Zr, 36% on Se, 23% on Ta", "0.84: up, filled, 41% on Zr, 36% on Se, 23% on Ta"], "r²SCAN+rVV10 with spin–orbit coupling": []}, "nearest_atoms": ["Ta 0.00 -1.36 -0.29", "Se 0.00 -3.26 -1.84", "Se 1.71 0.20 -1.55", "Se -1.71 0.20 -1.55", "Se 1.77 -1.91 1.49", "Se -1.77 -1.91 1.49", "Zr 2.17 2.58 -0.41", "Zr -2.17 2.58 -0.41", "Zr -1.85 -4.13 -0.06", "Zr 1.86 -4.13 -0.07", "Zr 3.67 -0.88 -0.08", "Zr -3.67 -0.88 -0.08", "Se 3.67 1.41 1.40", "Se -3.67 1.41 1.39", "Se 1.88 4.52 1.35", "Se -1.88 4.52 1.35", "Se 0.00 3.48 -1.69"]}], "run_times": ["r²SCAN+rVV10 single point in our DFT code (36 atoms): 15 s on 4 vCPUs (AMD EPYC).", "r²SCAN+rVV10 rough relaxations of the search, up to eight in turn, in our DFT code, 14 runs (35 atoms): 47 to 1,590 s each on 4 vCPUs (AMD EPYC 9755).", "relaxations with a learned potential, and not DFT (35 atoms): 3 s on one shared H100.", "r²SCAN+rVV10 single point in our DFT code, 5 runs (107 to 108 atoms): 42 to 257 s each on 16 vCPUs (AMD EPYC, AMD EPYC 9755).", "r²SCAN+rVV10 relaxation in our DFT code, 12 runs (107 atoms): 203 to 924 s each on 16 vCPUs (AMD EPYC 9755, Intel Xeon 6975P-C).", "HSE06 single point in our DFT code (108 atoms): 16 s on one H200.", "HSE06 relaxation in our DFT code, 9 runs (107 atoms): 24 to 38 s each on one H100.", "HSE06 search for a lower electronic state in our DFT code, 3 runs (107 atoms): 42 to 51 s each on one H100.", "r²SCAN+rVV10 search for a lower electronic state in our DFT code, 4 runs (107 atoms): 583 to 2,568 s each on 16 vCPUs (AMD EPYC 9755).", "screened hybrid single point in our DFT code (108 atoms): 32 s on one H200.", "screened hybrid single point with a search for a lower electronic state in our DFT code, 3 runs (107 atoms): 128 to 134 s each on one H100.", "rev-vdW-DF2 single point in our DFT code (108 atoms): 57 s on 16 vCPUs (AMD EPYC).", "rev-vdW-DF2 relaxation with a search for a lower electronic state in our DFT code, 3 runs (107 atoms): 343 to 519 s each on 16 vCPUs (AMD EPYC 9755).", "r²SCAN+rVV10 spin–orbit single point in our DFT code (108 atoms): 15 s on one H200.", "r²SCAN+rVV10 spin–orbit single point with a search for a lower electronic state in our DFT code, 3 runs (107 atoms): 41 to 50 s each on one H100."]}